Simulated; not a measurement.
{"formula": "Co3Ni2", "space_group": "R-3m", "property": "magnetocrystalline anisotropy and orbital moments", "method": {"name": "r²SCAN with spin–orbit coupling, in the projected form, by second variation, summed by tetrahedra", "program": "dft", "known_error": "On 20 ferromagnetic metals in our tests, given their measured structures and orders, it had the measured easy direction for 16 and the anisotropy constant within a factor of two for 10, but another order can reverse its sign. r²SCAN has no unique form for spins that can tilt. On 60 random magnets with small cells, in the DFT code but with smearing, older PAW data and coarser k-meshes, the spin–orbit part in its multicollinear form, which we trust less, differed from the projected form's by a median of 21%, and had the other sign for 6. In the projected form, second variation came within 10% of self-consistent runs for 56 of the 58 of those that had both."}, "notes": ["The anisotropy field is 2K/M, the magnetic hardness is √(K/μ₀M²), and the bound on the energy product is for a coercivity as large as that field.", "The anisotropy is for 0 K, and includes the dipolar energy. We haven't tested the orbital moments against measurements.", "An element's sites are numbered as they come in the structure.", "The remaining notes are on the crystal's structure and ground state.", "r²SCAN puts the magnetic metals Cr, Fe and Co too low in energy beside many of their compounds, so one that has been made can seem unstable, most of all where that element is among its competing phases.", "r²SCAN can give a metal moments that are too large, or that the real one lacks, and can choose the wrong order."], "values": {"anisotropy_constant_MJ_per_m3": 0.62, "anisotropy_energy_meV_per_magnetic_atom": 0.041, "easy_axis": "c", "direction_is_clear_of_the_k_point_error": true, "anisotropy_field_T": 1.0, "magnetic_hardness_parameter": 0.59, "bound_on_the_energy_product_kJ_per_m3": 446, "spin_magnetisation_T": 1.5, "orbital_moments_μB": {"spins along c": {"Co1": 0.078, "Co2": 0.078, "Ni": 0.046}, "spins along a": {"Co1": 0.08, "Co2": 0.077, "Ni": 0.045}}}, "measured": ["Measured on Ni0.4Co0.6 (alloy, fcc, Fm-3m): saturation magnetisation 1.4 T."], "structure": {"cell": {"a": 2.459, "c": 30.414}, "sites": [["Co", "3a", 0, 0, 0], ["Co", "6c", 0, 0, 0.1994], ["Ni", "6c", 0, 0, 0.4]], "relaxed_in": "r²SCAN", "starting_structure": "a calculated one from the Alexandria database"}, "ground_state": {"method": "r²SCAN", "program": "dft", "energy_above_hull_meV_per_atom": 37, "magnetic_order": "ferromagnetic"}, "notes_on_the_results": {"notes": ["Spin–orbit coupling is added to the collinear state by second variation. In r²SCAN the spin moments within atomic spheres are Co1 1.97, Co2 1.92, Ni 0.76 μB. The magnetic atoms are taken to be those of Co1, Co2 and Ni.", "The easy axis is c. Spins at right angles to it, along a, cost 0.041 meV per magnetic atom more, so K = 0.62 MJ/m³, to within about 0.04 from the k-points and how they are summed.", "In meV per magnetic atom, the energy along a less that along c is made of +0.052 from spin–orbit coupling in second variation with smearing, −0.003 from removing the smearing and −0.009 from the dipolar fields between the atoms (without a sample's shape). Half the change in each element's spin–orbit energy is Co +0.034, Ni +0.018. That splits what two elements cause together equally between them, and would add up to the first part if second order were exact.", "Orbital moments are means over a site's atoms, projected on orthogonalised (Löwdin) atomic orbitals, in second variation, and positive where parallel to the atom's spin.", "The dipolar part is summed over the spin density of the run without spin–orbit coupling. It leaves out each atom's field on itself, taking an atom to be all the points that lie nearest to it.", "In its projected form, r²SCAN sees the spin density only along the direction that is being tested, so a tilt of the spins away from that direction has no exchange field.", "The finest k-mesh has 5,400 points. The directions' energies are summed on it by tetrahedra, which have no smearing but converge more slowly with the k-mesh. The density, the spin and orbital moments and the elements' shares have a Gaussian smearing of 0.1 eV. The PAW data and the cutoff, of 561 eV, are the defaults of the DFT code.", "The remaining notes are on the crystal's structure and ground state.", "Another structure of this formula, one built by analogy with a form of Fe₃Ni₂, in space group P4/mmm, lies 17 meV per atom below the crystal."]}, "run_times": {"this_property": ["r²SCAN single point (5 atoms, 675 k-points, spin-polarised): 13 s on 4 vCPUs (Intel Xeon).", "NumPy and SciPy, dipolar sum over the spin density: 2 s on 4 vCPUs (Intel Xeon).", "r²SCAN single point with force-theorem magnetic anisotropy, continued from the converged state (5 atoms, 675 k-points, 5,400-point k-mesh for the non-self-consistent bands, spin-polarised): 1.7 min on 4 vCPUs (Intel Xeon).", "Together these used 7.9 vCPU-minutes."]}}